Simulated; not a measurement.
{"formula": "PdAgZn5", "space_group": "Imma", "property": "optical response and colour of a metal", "method": {"name": "r²SCAN", "program": "dft", "known_error": "In our tests on 21 metals, its reflectance near 633 nm missed the measured one by 4 percentage points in the median, but by 19 to 28 in copper, TiN and AuAl₂, and in an earlier test by 38 in VN."}, "notes": ["The spectrum is that of independent particles, without local fields or spin–orbit coupling. The free electrons' damping isn't calculated, but taken as 0.1 eV. The transitions between bands are smeared by 0.1 eV, and their lifetimes, which would smooth peaks and dips, are left out.", "A reflectance is a flat surface's at normal incidence, and the colour is that of its mirror reflection in daylight. They and ε are means over polarisations. The film is free-standing and has that mean ε, and the sunlight is AM1.5G. The sphere is far smaller than the wavelength, and a value for a range is a mean over photon energy.", "The lowest plasmon is taken as the first energy at which ε₁ rises through zero with an ε₂ under 2, or under 5 if that zero is sharp. The strongest peak of energy loss can lie far higher. Over 8 eV ε₁ often grazes zero, so the plasmon can be many eV wide, and another zero could have counted. Its energy hasn't been tested against measurement."], "structure": {"cell": {"a": 7.951, "b": 8.018, "c": 6.795}, "sites": [["Pd", "4a", 0, 0, 0], ["Ag", "4e", 0, 0.25, 0.3136], ["Zn", "4e", 0, 0.25, 0.7048], ["Zn", "8g", 0.25, 0.0017, 0.25], ["Zn", "8i", 0.2124, 0.25, 0.9944]], "relaxed_in": "r²SCAN", "starting_structure": "a calculated one from the Alexandria database"}, "values": {"unscreened_plasma_energy_of_free_electrons_eV": 5.91, "least_unscreened_plasma_energy_over_polarisations_eV": 5.1, "polarisation_of_plasmon_and_onset": "along a", "lowest_plasmon_eV": 12.15, "interband_onset_eV": null, "reflectance_percent": {"450 nm": 62, "550 nm": 61, "633 nm": 64, "650 nm": 65}, "permittivity_at_633_nm": {"ε1": -8.3, "ε2": 15}, "interband_ε2": {"0.5 eV": 95, "0.75 eV": 49, "1 eV": 36, "1.25 eV": 29, "1.5 eV": 19, "2 eV": 14, "3 eV": 11, "5 eV": 4.6}, "plasmonic_quality_−ε1/ε2_at_633_nm": 0.57, "colour_CIELAB": {"L*": 83, "a*": 1, "b*": 0, "C*": 1}, "sunlight_absorbed_by_an_opaque_piece_percent": 28, "daylight_through_a_10_nm_film_percent": 25, "width_of_hyperbolic_range_eV": 0.0, "absorption_of_a_small_sphere_in_water_um2_per_um3": {"400 to 700 nm": 17, "700 to 1350 nm": 3.7}, "mean_interband_ε2_from_800_to_2500_nm": 41}, "ground_state": {"method": "r²SCAN", "program": "dft", "energy_above_hull_meV_per_atom": 58, "magnetic_order": "none"}, "notes_on_the_results": {"notes": ["The free electrons' plasma energy is 5.91 eV (6.6 along a, 6.0 along b and 5.1 along c). The plasmon is given for light polarised along a, where the crystal conducts best. With the transitions between bands, the lowest plasmon lies at 12.15 eV, where that polarisation's ε₁ rises through zero and ε₂, with the free electrons' part, is 1.3.", "Up to 8 eV, the mean ε₂ of the transitions between bands has a local peak of 17 at 2.3 eV. For light polarised along a, the ε₂ of the transitions between bands is already over 1 at 0.3 eV, the lowest energy that is looked at, so no onset is given. A clear window, in which it stays under 1 just above the plasmon, is looked for only where the plasmon lies under 5 eV.", "At 633 nm, by axis, ε is −13 + 13i along a, −12 + 13i along b and 0.24 + 17i along c. Depending on the polarisation, it reflects 70% along a, 70% along b and 51% along c, a contrast of 19 points.", "The absorption of a small sphere of it in water has no strong, clear peak between 0.5 and 5 eV, but rises to 116 μm² per μm³ by 5 eV. The sphere's plasmon needs ε₁ near −3.5 and a small ε₂.", "From 1.95 eV to 2.28 eV, ε₁ is negative for one polarisation and positive for another. But to count as hyperbolic it has to be larger in size than ε₂ in both, and no such range is 0.05 eV wide. Within that stretch it comes nearest at 2.16 eV, where ε is −10 + 14i along a, −8.8 + 13i along b and 2.3 + 21i along c."]}, "run_times": {"this_property": ["r²SCAN single point with independent-particle optics (14 atoms, 288 k-points, 144-point k-mesh for the optics, 176 bands, k·p interpolation between the k-points): 3.9 min on 4 vCPUs (Intel Xeon)."]}}